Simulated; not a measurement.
{"series": "Responses to fields and strains: AlN with 4 Gd on cation sites, in a cell of 48 formula units, as a film", "what_changes": "the strain", "about": "These values are gathered from the members' own records, and the series may have further members that aren't given here. A pair of members is compared in the methods that have both. The methods disagree on it if two put it in opposite orders, each by more than any stated margin, and it's otherwise too close to tell if one is within that margin. Signs are counted likewise. A percentage is null where the mean size is within the margin. Agreement between methods doesn't show that they're right.", "quantities": [{"quantity": "the wurtzite phase's static permittivity along c", "methods_and_checks": ["DFT, for one domain at 0 K, from structures that the learned potential PET-MAD proposed. Each functional has its own relaxations. Against measurements, the static permittivity of stress-free cells in r²SCAN+rVV10 had errors of −35 to +15% (9 values) in AlN and its alloys."], "members": [{"member": "-3%", "r²SCAN+rVV10": 9.73, "r²SCAN": 9.76, "PBEsol": 10.34, "LDA": 10.1}, {"member": "-2%", "r²SCAN+rVV10": 9.88, "r²SCAN": 9.92, "PBEsol": 10.51, "LDA": 10.26}, {"member": "-1%", "r²SCAN+rVV10": 10.08, "r²SCAN": 10.11, "PBEsol": 10.73, "LDA": 10.47}, {"member": "0%", "r²SCAN+rVV10": 10.3, "r²SCAN": 10.33, "PBEsol": 11.0, "LDA": 10.73}, {"member": "1%", "r²SCAN+rVV10": 10.55, "r²SCAN": 10.58, "PBEsol": 11.3, "LDA": 11.02}, {"member": "2%", "r²SCAN+rVV10": 10.82, "r²SCAN": 10.83, "PBEsol": 11.64, "LDA": 11.35}, {"member": "3%", "r²SCAN+rVV10": 11.11, "r²SCAN": 11.11, "PBEsol": 12.03, "LDA": 11.73}], "agreement": {"margin": 0.05, "all methods": {"on_each_member's_sign": {"agree": 7, "disagree": 0}, "on_each_pair's_order": {"agree": 21, "disagree": 0}}, "r²SCAN against r²SCAN+rVV10": {"on_each_member's_sign": {"agree": 7, "disagree": 0}, "on_each_pair's_order": {"agree": 21, "disagree": 0}, "mean_difference": 0.0243, "mean_absolute_difference_as_percent_of_the_mean_size": 0.2, "mean_absolute_difference_in_changes_between_members_as_percent_of_their_mean_size": 2.5}, "PBEsol against r²SCAN+rVV10": {"on_each_member's_sign": {"agree": 7, "disagree": 0}, "on_each_pair's_order": {"agree": 21, "disagree": 0}, "mean_difference": 0.726, "mean_absolute_difference_as_percent_of_the_mean_size": 7.0, "mean_absolute_difference_in_changes_between_members_as_percent_of_their_mean_size": 21.7}, "LDA against r²SCAN+rVV10": {"on_each_member's_sign": {"agree": 7, "disagree": 0}, "on_each_pair's_order": {"agree": 21, "disagree": 0}, "mean_difference": 0.456, "mean_absolute_difference_as_percent_of_the_mean_size": 4.4, "mean_absolute_difference_in_changes_between_members_as_percent_of_their_mean_size": 17.4}}}, {"quantity": "the wurtzite phase's e33, in C/m²", "methods_and_checks": ["DFT, for one domain at 0 K, from structures that the learned potential PET-MAD proposed. Each functional has its own relaxations. Against measurements, the constants e of stress-free cells in r²SCAN+rVV10 had errors of −13 to +24% (14 values) in AlN and its alloys."], "members": [{"member": "-3%", "r²SCAN+rVV10": 1.04, "r²SCAN": 1.0, "PBEsol": 1.09, "LDA": 1.16}, {"member": "-2%", "r²SCAN+rVV10": 1.23, "r²SCAN": 1.18, "PBEsol": 1.29, "LDA": 1.35}, {"member": "-1%", "r²SCAN+rVV10": 1.42, "r²SCAN": 1.37, "PBEsol": 1.5, "LDA": 1.56}, {"member": "0%", "r²SCAN+rVV10": 1.61, "r²SCAN": 1.56, "PBEsol": 1.71, "LDA": 1.77}, {"member": "1%", "r²SCAN+rVV10": 1.81, "r²SCAN": 1.76, "PBEsol": 1.93, "LDA": 2.0}, {"member": "2%", "r²SCAN+rVV10": 2.02, "r²SCAN": 1.97, "PBEsol": 2.16, "LDA": 2.23}, {"member": "3%", "r²SCAN+rVV10": 2.25, "r²SCAN": 2.19, "PBEsol": 2.42, "LDA": 2.49}], "agreement": {"margin": 0.015, "all methods": {"on_each_member's_sign": {"agree": 7, "disagree": 0}, "on_each_pair's_order": {"agree": 21, "disagree": 0}}, "r²SCAN against r²SCAN+rVV10": {"on_each_member's_sign": {"agree": 7, "disagree": 0}, "on_each_pair's_order": {"agree": 21, "disagree": 0}, "mean_difference": -0.05, "mean_absolute_difference_as_percent_of_the_mean_size": 3.1, "mean_absolute_difference_in_changes_between_members_as_percent_of_their_mean_size": 1.1}, "PBEsol against r²SCAN+rVV10": {"on_each_member's_sign": {"agree": 7, "disagree": 0}, "on_each_pair's_order": {"agree": 21, "disagree": 0}, "mean_difference": 0.103, "mean_absolute_difference_as_percent_of_the_mean_size": 6.3, "mean_absolute_difference_in_changes_between_members_as_percent_of_their_mean_size": 10.0}, "LDA against r²SCAN+rVV10": {"on_each_member's_sign": {"agree": 7, "disagree": 0}, "on_each_pair's_order": {"agree": 21, "disagree": 0}, "mean_difference": 0.169, "mean_absolute_difference_as_percent_of_the_mean_size": 10.4, "mean_absolute_difference_in_changes_between_members_as_percent_of_their_mean_size": 10.5}}}, {"quantity": "the wurtzite phase's d33 with its plane clamped, in pm/V", "methods_and_checks": ["DFT, for one domain at 0 K, from structures that the learned potential PET-MAD proposed. Each functional has its own relaxations. Against measurements, the constants d of stress-free cells in r²SCAN+rVV10 had errors of −22 to +28% (9 values) in AlN and its alloys."], "members": [{"member": "-3%", "r²SCAN+rVV10": 2.58, "r²SCAN": 2.49, "PBEsol": 2.91, "LDA": 2.93}, {"member": "-2%", "r²SCAN+rVV10": 3.23, "r²SCAN": 3.13, "PBEsol": 3.66, "LDA": 3.66}, {"member": "-1%", "r²SCAN+rVV10": 3.97, "r²SCAN": 3.86, "PBEsol": 4.54, "LDA": 4.52}, {"member": "0%", "r²SCAN+rVV10": 4.82, "r²SCAN": 4.69, "PBEsol": 5.56, "LDA": 5.52}, {"member": "1%", "r²SCAN+rVV10": 5.81, "r²SCAN": 5.64, "PBEsol": 6.78, "LDA": 6.7}, {"member": "2%", "r²SCAN+rVV10": 6.99, "r²SCAN": 6.79, "PBEsol": 8.27, "LDA": 8.17}, {"member": "3%", "r²SCAN+rVV10": 8.52, "r²SCAN": 8.25, "PBEsol": 10.25, "LDA": 10.12}], "agreement": {"margin": 0.05, "all methods": {"on_each_member's_sign": {"agree": 7, "disagree": 0}, "on_each_pair's_order": {"agree": 21, "disagree": 0}}, "r²SCAN against r²SCAN+rVV10": {"on_each_member's_sign": {"agree": 7, "disagree": 0}, "on_each_pair's_order": {"agree": 21, "disagree": 0}, "mean_difference": -0.153, "mean_absolute_difference_as_percent_of_the_mean_size": 3.0, "mean_absolute_difference_in_changes_between_members_as_percent_of_their_mean_size": 2.9}, "PBEsol against r²SCAN+rVV10": {"on_each_member's_sign": {"agree": 7, "disagree": 0}, "on_each_pair's_order": {"agree": 21, "disagree": 0}, "mean_difference": 0.864, "mean_absolute_difference_as_percent_of_the_mean_size": 16.8, "mean_absolute_difference_in_changes_between_members_as_percent_of_their_mean_size": 23.2}, "LDA against r²SCAN+rVV10": {"on_each_member's_sign": {"agree": 7, "disagree": 0}, "on_each_pair's_order": {"agree": 21, "disagree": 0}, "mean_difference": 0.814, "mean_absolute_difference_as_percent_of_the_mean_size": 15.9, "mean_absolute_difference_in_changes_between_members_as_percent_of_their_mean_size": 20.6}}}, {"quantity": "the wurtzite phase's thickness coupling kt², in %", "methods_and_checks": ["DFT, for one domain at 0 K, from structures that the learned potential PET-MAD proposed. Each functional has its own relaxations. Against measurements, the coupling of stress-free cells in r²SCAN+rVV10 had errors of −4 to +94% (7 values) in AlN and its alloys."], "members": [{"member": "-3%", "r²SCAN+rVV10": 3.0, "r²SCAN": 2.8, "PBEsol": 3.4, "LDA": 3.7}, {"member": "-2%", "r²SCAN+rVV10": 4.3, "r²SCAN": 4.0, "PBEsol": 4.8, "LDA": 5.2}, {"member": "-1%", "r²SCAN+rVV10": 5.9, "r²SCAN": 5.6, "PBEsol": 6.7, "LDA": 7.1}, {"member": "0%", "r²SCAN+rVV10": 7.9, "r²SCAN": 7.4, "PBEsol": 8.9, "LDA": 9.3}, {"member": "1%", "r²SCAN+rVV10": 10.1, "r²SCAN": 9.6, "PBEsol": 11.6, "LDA": 12.1}, {"member": "2%", "r²SCAN+rVV10": 12.9, "r²SCAN": 12.2, "PBEsol": 14.8, "LDA": 15.4}, {"member": "3%", "r²SCAN+rVV10": 16.3, "r²SCAN": 15.5, "PBEsol": 18.9, "LDA": 19.6}], "agreement": {"margin": 0.15, "all methods": {"on_each_member's_sign": {"agree": 7, "disagree": 0}, "on_each_pair's_order": {"agree": 21, "disagree": 0}}, "r²SCAN against r²SCAN+rVV10": {"on_each_member's_sign": {"agree": 7, "disagree": 0}, "on_each_pair's_order": {"agree": 21, "disagree": 0}, "mean_difference": -0.471, "mean_absolute_difference_as_percent_of_the_mean_size": 5.5, "mean_absolute_difference_in_changes_between_members_as_percent_of_their_mean_size": 4.6}, "PBEsol against r²SCAN+rVV10": {"on_each_member's_sign": {"agree": 7, "disagree": 0}, "on_each_pair's_order": {"agree": 21, "disagree": 0}, "mean_difference": 1.24, "mean_absolute_difference_as_percent_of_the_mean_size": 14.4, "mean_absolute_difference_in_changes_between_members_as_percent_of_their_mean_size": 16.5}, "LDA against r²SCAN+rVV10": {"on_each_member's_sign": {"agree": 7, "disagree": 0}, "on_each_pair's_order": {"agree": 21, "disagree": 0}, "mean_difference": 1.71, "mean_absolute_difference_as_percent_of_the_mean_size": 19.9, "mean_absolute_difference_in_changes_between_members_as_percent_of_their_mean_size": 19.2}}}, {"quantity": "the wurtzite phase's C33, in GPa", "methods_and_checks": ["DFT, for one domain at 0 K, from structures that the learned potential PET-MAD proposed. Each functional has its own relaxations. Against measurements, the stiffness of stress-free cells in r²SCAN+rVV10 had errors of −16 to +14% (19 values) in AlN and its alloys."], "members": [{"member": "-3%", "r²SCAN+rVV10": 403.0, "r²SCAN": 401.0, "PBEsol": 376.0, "LDA": 394.0}, {"member": "-2%", "r²SCAN+rVV10": 380.0, "r²SCAN": 378.0, "PBEsol": 352.0, "LDA": 369.0}, {"member": "-1%", "r²SCAN+rVV10": 357.0, "r²SCAN": 356.0, "PBEsol": 329.0, "LDA": 345.0}, {"member": "0%", "r²SCAN+rVV10": 334.0, "r²SCAN": 334.0, "PBEsol": 307.0, "LDA": 321.0}, {"member": "1%", "r²SCAN+rVV10": 312.0, "r²SCAN": 312.0, "PBEsol": 284.0, "LDA": 298.0}, {"member": "2%", "r²SCAN+rVV10": 289.0, "r²SCAN": 290.0, "PBEsol": 261.0, "LDA": 273.0}, {"member": "3%", "r²SCAN+rVV10": 265.0, "r²SCAN": 266.0, "PBEsol": 236.0, "LDA": 246.0}], "agreement": {"margin": 1.5, "all methods": {"on_each_member's_sign": {"agree": 7, "disagree": 0}, "on_each_pair's_order": {"agree": 21, "disagree": 0}}, "r²SCAN against r²SCAN+rVV10": {"on_each_member's_sign": {"agree": 7, "disagree": 0}, "on_each_pair's_order": {"agree": 21, "disagree": 0}, "mean_difference": -0.429, "mean_absolute_difference_as_percent_of_the_mean_size": 0.3, "mean_absolute_difference_in_changes_between_members_as_percent_of_their_mean_size": 2.5}, "PBEsol against r²SCAN+rVV10": {"on_each_member's_sign": {"agree": 7, "disagree": 0}, "on_each_pair's_order": {"agree": 21, "disagree": 0}, "mean_difference": -27.9, "mean_absolute_difference_as_percent_of_the_mean_size": 8.3, "mean_absolute_difference_in_changes_between_members_as_percent_of_their_mean_size": 1.2}, "LDA against r²SCAN+rVV10": {"on_each_member's_sign": {"agree": 7, "disagree": 0}, "on_each_pair's_order": {"agree": 21, "disagree": 0}, "mean_difference": -13.4, "mean_absolute_difference_as_percent_of_the_mean_size": 4.0, "mean_absolute_difference_in_changes_between_members_as_percent_of_their_mean_size": 6.6}}}]}